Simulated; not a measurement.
{"formula": "Cd(HSO4)2", "space_group": "P2_1/c", "property": "relaxed structure and formation energy", "method": {"name": "r²SCAN+rVV10", "program": "dft", "known_error": "On layered crystals in our tests, it missed measured formation enthalpies by 0.08 eV per atom and volumes by 1.9% on average. Its competing phases and elements may have used any of our builds. Put on one zero, their energies agreed within 0.13 meV per atom in nine of ten, but about one magnetic run in fifty ended in another state."}, "notes": ["The hull is built from a list of measured and predicted phases of these elements, in the same method. Most of those were relaxed by a learned potential and then loosely by DFT, which in a few left the potential's cell as it was.", "A label such as H1 counts that element's sites, in the structure's order.", "The formation energy is relative to hcp Cd, H₂ molecules, orthorhombic S₈ and O₂ molecules.", "Our list of phases has no other structure of this formula, so none was compared.", "The gap in r²SCAN+rVV10 is typically 20 to 30% too narrow, by our tests."], "values": {"formation_energy_eV_per_atom": -1.397, "energy_above_hull_meV_per_atom": 0, "cohesive_energy_eV_per_atom": 4.09, "band_gap_eV": 5.14, "gap_is_direct": true, "least_direct_gap_eV": 5.14, "density_g_per_cm3": 3.5, "volume_Å3_per_atom": 11.18, "magnetic_order": "none", "dimensions_of_bonding": 2, "is_polar": false, "nearest_neighbours_Å": {"H–O": 0.99, "S–O": 1.45, "Cd–O": 2.24}, "neighbours": {"Cd": "6 O at 2.24 to 2.36 Å [CdO₆ octahedron, angles 77 to 109°]", "H1": "1 O at 1.01 Å, facing 1 O at 1.56 Å (O–H···O 170°)", "H2": "1 O at 0.99 Å, facing 1 O at 1.81 Å (O–H···O 170°)", "S1 and S2": "4 O at 1.45 to 1.55 Å", "O1, O2, O4, O6, O7 and O8": "1 S at 1.45 to 1.48 Å and 1 Cd at 2.24 to 2.36 Å (S–O–Cd 122 to 147°)", "O3 and O5": "1 H at 0.99 to 1.01 Å and 1 S at 1.55 Å"}, "lowest_mixture_of_other_formulas": [{"formula": "H2SO4", "space_group": "P2_1/c", "share_of_atoms": 0.538, "formation_energy_eV_per_atom": -1.233, "structure_is_from": "the Materials Project"}, {"formula": "CdSO4", "space_group": "Pmn2_1", "share_of_atoms": 0.462, "formation_energy_eV_per_atom": -1.585, "structure_is_from": "the Materials Project"}], "energy_above_that_mixture_meV_per_atom": -2}, "structure": {"cell": {"a": 5.3, "b": 12.783, "c": 8.598, "beta": 93.39}, "sites": [["Cd", "4e", 0.2066, 0.046, 0.2543], ["H", "4e", 0.0626, 0.2228, 0.8046], ["H", "4e", 0.4443, 0.7274, 0.4342], ["S", "4e", 0.2668, 0.6484, 0.0531], ["S", "4e", 0.2974, 0.0917, 0.8744], ["O", "4e", 0.0296, 0.6717, 0.1285], ["O", "4e", 0.1732, -0.0105, 0.8675], ["O", "4e", 0.1472, 0.1616, 0.7545], ["O", "4e", 0.2484, 0.5462, 0.9805], ["O", "4e", 0.2817, 0.7341, 0.9259], ["O", "4e", 0.2882, 0.1417, 0.0286], ["O", "4e", 0.4443, 0.5866, 0.6742], ["O", "4e", 0.49, 0.6606, 0.1589]], "relaxed_in": "r²SCAN+rVV10", "before_relaxation": {"source": "a calculated one from the Materials Project", "space_group": "P2_1/c", "cell": {"a": 5.447, "b": 13.691, "c": 8.708, "beta": 92.4}, "sites": [["Cd", "4e", 0.2224, 0.0463, 0.2546], ["H", "4e", 0.0968, 0.2234, 0.8031], ["H", "4e", 0.43, 0.7456, 0.4273], ["S", "4e", 0.2527, 0.6423, 0.0559], ["S", "4e", 0.2971, 0.0936, 0.875], ["O", "4e", 0.0216, 0.6644, 0.1336], ["O", "4e", 0.1532, 0.004, 0.8515], ["O", "4e", 0.1955, 0.1709, 0.7543], ["O", "4e", 0.2383, 0.5481, 0.9787], ["O", "4e", 0.2633, 0.7263, 0.9314], ["O", "4e", 0.2732, 0.1381, 0.0285], ["O", "4e", 0.4444, 0.5791, 0.6607], ["O", "4e", 0.4729, 0.6537, 0.1575]]}}, "notes_on_the_results": {"notes": ["DFT reaches this structure both by itself and after a learned potential has taken the relaxation's first steps. No distortion of lower symmetry was looked for, except any that an order of spins or orbitals brings, so the crystal may be unstable against one.", "Through its 6 O, Cd shares corners with 6 S. Through its 4 O, each S shares corners with 3 Cd.", "The strongest bonds, judged by their lengths, form layers, and the shortest contact between those is H–O at 1.56 Å. Between atoms other than H it is O–O at 2.56 Å.", "The relaxed crystal is itself among the listed phases, one from the Materials Project, and the Materials Project or the COD lists a sample in its space group.", "No moments survive from a start with parallel spins.", "The band gap is direct, at Γ. The valence bands are as high at the zone-boundary point k = (0, 0.5, 0), to within 0.01 eV. Here k is in the reciprocal axes of the conventional cell."]}, "run_times": {"relaxation_and_ground_state": ["The learned potential PET-MAD, first guess at the structure, which DFT may not use (52 atoms): 16 s on 4 vCPUs (Intel Xeon).", "r²SCAN+rVV10 single point, 2 runs (52 atoms, spin-polarised): 17 s (16 k-points) and 18 s (24 k-points) on 16 vCPUs (AMD EPYC).", "r²SCAN+rVV10 relaxation, 4 runs (52 atoms): from 12 s (12 k-points, 2 steps) to 28 s (12 k-points, 9 steps) on 16 vCPUs (AMD EPYC), summing to 86 s.", "r²SCAN+rVV10 single point with band energies, 2 runs (52 atoms, 24 k-points): 12 s (bands at 15 k-points) and 29 s (bands at 71 k-points) on 16 vCPUs (AMD EPYC).", "Together these used 44 vCPU-minutes."]}}